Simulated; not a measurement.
{"formula": "LiB3O5", "space_group": "Pna2_1", "property": "Pockels effect", "method": {"name": "r²SCAN perturbation theory for χ⁽²⁾, the Raman tensors, the Born charges and the vibrations at Γ, in a clamped cell at 0 K and at low optical frequency", "program": "The DFT code, with our own scripts for combining those by Veithen, Gonze and Ghosez's formula", "known_error": "In our tests on ten bulk crystals with gaps over 1.5 eV in r²SCAN, a main entry was typically 16% from the measured one and 0.6 to 1.3 times it, but three or four times off against films of AlN and GaN, and other entries were rougher."}, "notes": ["r is in Voigt's notation, with x, y and z along a, b and c. Symmetry gives the entries that aren't listed, and all change sign in the inverted crystal.", "Each largest value is over all polarisations of the light and directions of the field. The field's sense, which isn't given, is the one that makes r positive, and its parts' signs follow that.", "A field E changes the refractive index n by −n³rE/2.", "The remaining notes are on the crystal's structure and ground state.", "The gap in r²SCAN is typically 20 to 30% too narrow, by our tests."], "structure": {"cell": {"a": 8.383, "b": 7.346, "c": 5.188}, "sites": [["Li", "4a", 0.0826, 0.0685, 0], ["B", "4a", 0.0093, 0.6647, 0.1368], ["B", "4a", 0.1575, 0.7486, 0.7591], ["B", "4a", 0.195, 0.4422, 0.9407], ["O", "4a", 0.0589, 0.7986, 0.963], ["O", "4a", 0.0854, 0.5033, 0.1412], ["O", "4a", 0.1164, 0.2941, 0.7934], ["O", "4a", 0.1601, 0.8733, 0.5637], ["O", "4a", 0.2405, 0.5901, 0.7596]], "relaxed_in": "r²SCAN", "starting_structure": "a measured one from the Crystallography Open Database"}, "values": {"largest_r_pm_per_V": 0.51, "largest_n3r_pm_per_V": 2.15, "largest_n3r_over_the_permittivity_along_the_field_pm_per_V": 0.41, "of_the_largest_r": {"light_polarised": "at θ = 46° from z and φ = 90° from x", "field": "at θ = 63° from z and φ = 90° from x", "electrons_part_pm_per_V": 0.56, "ions_part_pm_per_V": -0.05, "clamped_permittivity_along_the_field": 5.3}, "r_pm_per_V": {"r42": 0.46, "r51": -0.26, "r23": 0.25, "r33": 0.2, "r13": -0.06}, "electrons_parts_pm_per_V": {"r42": 0.51, "r51": -0.42, "r23": 0.5, "r33": -0.05, "r13": -0.44}, "ions_parts_pm_per_V": {"r42": -0.05, "r51": 0.16, "r23": -0.25, "r33": 0.25, "r13": 0.38}, "refractive_indices_for_light_polarised": {"along a": 1.576, "along b": 1.62, "along c": 1.607}}, "measured": ["Measured: refractive index 1.6 (single crystal).", "Measured: refractive index 1.6053 (single crystal, at 1079 nm, biaxial crystal)."], "ground_state": {"method": "r²SCAN", "program": "dft", "energy_above_hull_meV_per_atom": 0, "magnetic_order": "none"}, "notes_on_the_results": {"notes": ["The electrons' response keeps r²SCAN's own gap, which is about 7.2 eV on its k-mesh, though a mesh can miss the band edges. The cell is clamped, as above its acoustic resonances, so the part that a piezoelectric strain adds is left out.", "The product n³r is largest for about the same light and field as r.", "The ratio of n³r to the clamped permittivity along the field is largest for about the same light and field as r."]}, "run_times": {"this_property": ["r²SCAN DFPT Raman tensors and χ⁽²⁾ with their ground state (36 atoms, 18 k-points, 36-point k-mesh for the density and further k-points of its own for the field's response): 32 s on 16 vCPUs (AMD EPYC).", "r²SCAN DFPT Γ-point phonons, permittivity and Born charges with their ground state (36 atoms, 45 k-points, further k-points of its own for the field's response): 68 s on 16 vCPUs (AMD EPYC).", "Together these used 27 vCPU-minutes."]}}